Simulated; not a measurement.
{"formula": "Ag2GaBO4", "space_group": "I-4", "property": "spin–orbit splittings at the band edges", "method": {"name": "r²SCAN with spin–orbit coupling", "program": "dft", "known_error": "In our tests on 11 semiconductors with no atom heavier than tellurium, r²SCAN's split-off energies were typically 5% under the measured ones (in Carrier and Wei, arXiv:cond-mat/0403409), while its gaps are usually too narrow, and its spin splittings have had only one test against measurement (Sakano et al., arXiv:1205.3005)."}, "notes": ["The bands, and so the gap, were made self-consistent with spin–orbit coupling, with no atom moved.", "Coordinates of k are in the reciprocal axes of the conventional cell.", "The remaining notes are on the crystal's structure and ground state.", "r²SCAN puts Cu's and Ag's filled d levels too high, so such a compound's gap is typically 0.8 to 1.5 eV too narrow, and can close."], "structure": {"cell": {"a": 4.894, "c": 7.507}, "sites": [["Ag", "2a", 0, 0, 0], ["Ag", "2c", 0, 0.5, 0.25], ["Ga", "2b", 0, 0, 0.5], ["B", "2d", 0, 0.5, 0.75], ["O", "8g", 0.1277, 0.2842, 0.6385]], "relaxed_in": "r²SCAN", "starting_structure": "a calculated one from the Alexandria database"}, "values": {"r²SCAN_gap_without_the_coupling_eV": 0.91, "r²SCAN_gap_with_the_coupling_eV": 0.86, "valence_top_at": "near k = (0.25, 0.67, 0)", "conduction_bottom_at": "Γ", "valence_spin_splitting_meV": 42, "conduction_spin_splitting_meV": 0, "conduction_spin_splitting_coefficient_α_eV_Å": "under 0.05"}, "ground_state": {"method": "r²SCAN", "program": "dft", "energy_above_hull_meV_per_atom": 77, "magnetic_order": "none"}, "notes_on_the_results": {"notes": ["Without the coupling, neither edge is a threefold level that lies clear of the other bands, so no split-off energy is given.", "Spins at the valence edge: the band's two branches lie 42 meV apart. The edge is a valley away from the k-points at which time reversal makes them meet, so it has no linear coefficient. Of such points the band comes nearest to the edge at the zone-boundary point k = (0.5, 0, 0.5), 47 meV lower, near which its branches part by 2αk, with α of 0.16 eV Å along [1 −1 0], 0.06 along [1 1 −3], and next to nothing at right angles to both.", "Spins at the conduction edge: the band's two branches lie within 1 meV of each other. Near Γ they have no splitting that is linear in k, or one with a coefficient under 0.05 eV Å."]}, "run_times": {"this_property": ["r²SCAN+SOC single point with band energies (8 atoms, 6×6×6 k-mesh, with a search for the band edges over many further k-points): 9 s on 16 vCPUs (AMD EPYC)."]}}